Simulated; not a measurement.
{"formula": "C8H14CaCl2N6O4", "space_group": "P-1", "property": "effective masses", "method": {"name": "r²SCAN+rVV10 without spin–orbit coupling or phonons, as the bare bands' conductivity masses, averaged over each edge's carriers at 300 K", "program": "The DFT code and BoltzTraP2 26.3.1"}, "notes": ["A carrier's mass is the harmonic mean over directions.", "The distance to the next band is the least at one k-point, among the states within 0.1 eV of the edge.", "A density-of-states mass gives the effective density of states at 300 K, and can lie under the conductivity mass where a band isn't parabolic.", "Values are capped at 50 mₑ. A heavier mass is only rough, and the interpolation's noise can make it far too light.", "Coordinates of k are in the reciprocal axes of the conventional cell.", "The remaining notes are on the crystal's structure and ground state.", "In a crystal of molecules, the gap in r²SCAN+rVV10 was typically 35 to 45% narrower than by G₀W₀ in our tests."], "caution": "Some of these results are doubtful; see the notes after them.", "values": {"electron_mass_mₑ": 24, "electron_masses_by_direction_mₑ": {"at 6° from b": 13, "at 2° from c": 30, "at 5° from the normal to the bc plane": "over 50"}, "electron_density_of_states_mass_mₑ": 9.9, "effective_density_of_conduction_states_at_300_K_per_cm3": 7.8e+20, "conduction_bottom_at": "zone-boundary point k = (0, 0, 0.5)", "distance_to_the_next_conduction_band_eV": 0.01, "hole_mass_mₑ": 38, "hole_masses_by_direction_mₑ": {"at 19° from [1−11]": 26, "at 23° from [1−1−1]": 44, "at 13° from [110]": "over 50"}, "hole_density_of_states_mass_mₑ": 14, "effective_density_of_valence_states_at_300_K_per_cm3": 1.4e+21, "valence_top_at": "zone-boundary point k = (0, 0.5, 0.5)", "distance_to_the_next_valence_band_eV": 0.0}, "structure": {"cell": {"a": 9.283, "b": 9.521, "c": 9.548, "alpha": 85.53, "beta": 90.58, "gamma": 62.7}, "sites": [["Ca", "2i", 0.0144, 0.1867, 0.3856], ["C", "2i", 0.2918, 0.8886, 0.4958], ["C", "2i", 0.3317, 0.5048, 0.7703], ["C", "2i", 0.3735, 0.3061, 0.9556], ["C", "2i", 0.4031, 0.2072, 0.6003], ["C", "2i", 0.4151, 0.6342, 0.1158], ["C", "2i", 0.4338, 0.3049, 0.5083], ["C", "2i", 0.4646, 0.9431, 0.3545], ["C", "2i", 0.4684, 0.7279, 0.0286], ["O", "2i", 0.0119, 0.7019, 0.4003], ["O", "2i", -0.0113, 0.1135, 0.1595], ["O", "2i", 0.1534, 0.9329, 0.5444], ["O", "2i", 0.2374, 0.6039, 0.6749], ["N", "2i", 0.2737, 0.4237, 0.8589], ["N", "2i", 0.263, 0.6556, 0.1007], ["N", "2i", 0.3159, 0.9875, 0.4026], ["N", "2i", 0.4152, 0.7415, 0.5374], ["N", "2i", 0.4865, 0.4766, 0.7846], ["N", "2i", 0.4844, 0.0469, 0.2653], ["H", "2i", 0.0349, 0.2307, 0.6879], ["H", "2i", 0.0501, 0.9656, 0.8501], ["H", "2i", 0.0506, 0.5943, 0.3727], ["H", "2i", 0.0619, 0.1024, 0.0834], ["H", "2i", 0.1541, 0.4518, 0.8453], ["H", "2i", 0.1864, 0.731, 0.0221], ["H", "2i", 0.229, 0.5823, 0.1573], ["H", "2i", 0.2825, 0.2406, 0.6355], ["H", "2i", 0.318, 0.2443, 1.0151], ["H", "2i", 0.3427, 0.4216, 0.4669], ["H", "2i", 0.3879, 0.6693, 0.6054], ["H", "2i", 0.3891, 0.1564, 0.2434], ["H", "2i", 0.3847, 0.8225, 0.9541], ["H", "2i", 0.4072, 0.9846, 0.7787], ["Cl", "2i", 0.1234, 0.3911, 0.2471], ["Cl", "2i", 0.16, 0.1107, 0.881]], "relaxed_in": "r²SCAN+rVV10", "starting_structure": "a measured one from the Crystallography Open Database"}, "ground_state": {"method": "r²SCAN+rVV10", "program": "dft", "energy_above_hull_meV_per_atom": 106, "magnetic_order": "none"}, "notes_on_the_results": {"notes": ["Electrons, whose edge lies at the zone-boundary point k = (0, 0, 0.5): 13.4 mₑ at 6° from b, 30.1 at 2° from c and 63 at 5° from the normal to the bc plane, with a harmonic mean of 24.3. Their density-of-states mass, with all bands and valleys, is 9.89 mₑ. At the edge's own wavevector, the next band lies 0.12 eV higher. Among the states within 0.1 eV of the edge, that vertical distance falls to about 0.01 eV.", "Holes, whose edge lies at the zone-boundary point k = (0, 0.5, 0.5): 26.2 mₑ at 19° from [1−11], 44.0 at 23° from [1−1−1] and 57 at 13° from [110], with a harmonic mean of 38.3. Their density-of-states mass, with all bands and valleys, is 14.4 mₑ. At the edge's own wavevector, the next band lies 0.08 eV lower. Among the states within 0.1 eV of the edge, that vertical distance falls to zero.", "A check of the slopes at some points suggests that the interpolation makes the holes about 8% too heavy.", "The remaining notes are on the crystal's structure and ground state.", "Its volume ends 5% smaller than in the measured structure from which it began. The calculation leaves out thermal and zero-point expansion."], "on_the_method": {"known_error": "We have no test on crystals of molecules or on bands as narrow as its electrons' and holes', whose masses depend strongly on the functional, and whose real carriers often hop as small polarons."}}, "run_times": {"this_property": ["r²SCAN+rVV10 single point with band energies, 4 runs (70 atoms, 18 k-points): from 37 s (bands at 61 k-points) to 1.7 min (bands at 320 k-points) on 16 vCPUs, summing to 4.0 min.", "BoltzTraP2, band interpolation and Boltzmann transport (70 atoms, 8 bands, 71 irreducible k-points): 4 s on 4 vCPUs (Intel Xeon).", "Together these used 64 vCPU-minutes."]}}